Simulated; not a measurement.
{"formula": "CrRu4Al3", "space_group": "P4/mmm", "property": "altermagnetism and spin splitting", "method": {"name": "r²SCAN", "program": "dft", "known_error": "Its classing of a given order agreed with a second analysis for all 137 antiferromagnets in our tests, so it is as sure as the calculated order and structure."}, "notes": ["The remaining notes are on the crystal's structure and ground state.", "r²SCAN puts the magnetic metals Cr, Fe and Co too low in energy beside many of their compounds, so one that has been made can seem unstable, most of all where that element is among its competing phases.", "r²SCAN can give a metal moments that are too large, or that the real one lacks, and can choose the wrong order."], "caution": "The crystal's structure or ground state is in some doubt; see the notes after the results.", "structure": {"cell": {"a": 2.965, "c": 12.006}, "sites": [["Cr", "1a", 0, 0, 0], ["Ru", "2h", 0.5, 0.5, 0.1232], ["Ru", "2h", 0.5, 0.5, 0.3742], ["Al", "1b", 0, 0, 0.5], ["Al", "2g", 0, 0, 0.2528]], "relaxed_in": "r²SCAN", "starting_structure": "a calculated one from the Alexandria database"}, "values": {"is_altermagnet": false, "largest_spin_moment_within_a_sphere_μB": 1.95}, "ground_state": {"method": "r²SCAN", "program": "dft", "energy_above_hull_meV_per_atom": 14, "magnetic_order": "antiferromagnetic", "kind_of_order_is_decided_in_this_method": false}, "notes_on_the_results": {"notes": ["In the calculated order, spins are parallel out to 11.86 Å, and opposed in all of the Cr–Cr pairs at 12.01 Å and in none at 12.23 Å. The real crystal's pattern can be another.", "It isn't an altermagnet, since a translation takes one spin's atoms to the other's, which makes the two spins' bands the same at every k-point. None of the orders that were searched is one.", "The remaining notes are on the crystal's structure and ground state.", "The magnetic order is undecided, since the lowest states are too close to rank with confidence."]}}